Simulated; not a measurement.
{"formula": "Pb4O2SCl2", "space_group": "C2/m", "property": "electric field gradients and quadrupole couplings", "method": {"name": "r²SCAN+rVV10", "program": "dft", "known_error": "In our tests on 74 crystals, 83 quadrupole couplings of various elements lay typically 10% from the measured ones, and within 25% four times in five, though small ones can be far off."}, "notes": ["The gradients are for atoms at rest. Vzz is the tensor's principal value of largest size. A coupling is the size of eQVzz/h, for the isotope's tabulated quadrupole moment Q (Stone, IAEA, INDC(NDS)-0833, 2021). A site's number counts its element's sites in the structure's order.", "Spin–orbit coupling is left out, which can move the gradients at and beside Pb. In our tests it moved some heavy elements' by next to nothing, and Bi's in Bi₂Se₃ by over half.", "We haven't compared a gradient at Pb1 and Pb2 with measurement, so the known error doesn't cover it.", "The remaining notes are on the crystal's structure and ground state.", "Without spin–orbit coupling, the gap in r²SCAN+rVV10 of a compound of Pb, Bi or Po can be far wider than the real one, as it is in PbTe and Bi₂Te₃.", "With spin–orbit coupling a gap in r²SCAN+rVV10 is usually too narrow, so it needn't be nearer the real one than the gap without."], "values": {"sites": {"Pb1": {"Vzz_1e21_V_per_m2": -26.0, "asymmetry": 0.56}, "Pb2": {"Vzz_1e21_V_per_m2": -31.4, "asymmetry": 0.08}, "O": {"Vzz_1e21_V_per_m2": 1.55, "asymmetry": 0.49, "isotope": "17O", "quadrupole_coupling_size_MHz": 0.96, "highest_NQR_line_MHz": 0.276}, "S": {"Vzz_1e21_V_per_m2": -6.0, "asymmetry": 0.19, "isotope": "33S", "quadrupole_coupling_size_MHz": 10.1, "highest_NQR_line_MHz": 5.07}, "Cl": {"Vzz_1e21_V_per_m2": -1.65, "asymmetry": 0.53, "Vzz_axis": "at 83° to its shortest bond (to Pb)", "isotope": "35Cl", "quadrupole_coupling_size_MHz": 3.25, "highest_NQR_line_MHz": 1.7}}}, "structure": {"cell": {"a": 15.657, "b": 3.953, "c": 7.383, "beta": 109.19}, "sites": [["Pb", "4i", 0.213, 0, 0.1721], ["Pb", "4i", 0.4628, 0, 0.2383], ["O", "4i", 0.3226, 0, 0.0239], ["S", "2a", 0, 0, 0], ["Cl", "4i", 0.1309, 0, 0.5739]], "relaxed_in": "r²SCAN+rVV10", "starting_structure": "a calculated one from the Alexandria database"}, "ground_state": {"method": "r²SCAN+rVV10", "program": "dft", "energy_above_hull_meV_per_atom": 7, "magnetic_order": "none"}, "notes_on_the_results": {"notes": ["By Löwdin's projections, Cl's p orbital along the axis of Vzz holds 1.86 electrons, and the two across it 1.82 each on average. These counts move charge from anions to cations, so they compare only between sites with like neighbours, and to about 0.03 electron. In our tests an imbalance of under 0.2 electron followed the gradient poorly."]}, "run_times": {"this_property": ["r²SCAN+rVV10 single point with electric field gradients (9 atoms, 200 k-points): 32 s on 4 vCPUs (Intel Xeon).", "r²SCAN+rVV10 single point (9 atoms, 200 k-points): 53 s on 4 vCPUs (Intel Xeon).", "Together these used 5.7 vCPU-minutes."]}}